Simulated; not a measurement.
{"formula": "Pt6AgIn8", "space_group": "R-3", "property": "relaxed structure and formation energy", "method": {"name": "r²SCAN", "program": "our DFT code", "known_error": "On alloys and other crystals with few anions or none in our tests, it missed measured formation enthalpies by 0.05 eV per atom and volumes by 1.5% on average. Its competing phases and elements may have used any of our builds. Put on one zero, their energies agreed within 0.13 meV per atom in nine of ten, but about one magnetic run in fifty ended in another state."}, "notes": ["A learned potential took the relaxation's first steps, and DFT finished it. No distortion of lower symmetry was looked for, except any that an order of spins or orbitals brings, so the crystal may be unstable against one.", "The values with spin–orbit coupling rest on a further run, with no atom moved. All the others leave it out. In our tests on six compounds, our DFT code and VASP differed by 0.01 eV per atom on average in the coupling's effect on the formation energy.", "The hull is built from a list of measured and predicted phases of these elements, in the same method. Most of those were relaxed by a learned potential and then loosely by DFT, which in a few left the potential's cell as it was.", "In our tests the cohesive energies of 22 transition metals missed by 0.4 eV per atom on average, and a compound carries its elements' errors in proportion.", "The states at the Fermi level are averaged over about 0.1 eV.", "A label such as In1 counts that element's sites, in the structure's order.", "The formation energy is relative to fcc Pt, fcc Ag and tetragonal In.", "Our list of phases has no other structure of this formula, so none was compared."], "structure": {"cell": {"a": 7.898, "c": 16.644}, "sites": [["Pt", "18f", 0.0017, 0.3441, 0.9439], ["Ag", "3a", 0, 0, 0], ["In", "6c", 0, 0, 0.3329], ["In", "18f", 0.0046, 0.3187, 0.1143]], "relaxed_in": "r²SCAN", "before_relaxation": {"source": "a calculated one from the Alexandria database", "space_group": "R-3", "cell": {"a": 7.956, "c": 16.84}, "sites": [["Pt", "18f", 0.0019, 0.345, 0.9436], ["Ag", "3a", 0, 0, 0], ["In", "6c", 0, 0, 0.333], ["In", "18f", 0.0049, 0.3184, 0.1143]]}}, "values": {"formation_energy_eV_per_atom": -0.551, "energy_above_hull_meV_per_atom": 26, "cohesive_energy_eV_per_atom": 4.29, "band_gap_eV": 0.0, "states_at_fermi_level_per_eV_per_atom": 0.3, "unenhanced_sommerfeld_coefficient_mJ_per_K2_per_mol_of_atoms": 0.7, "density_g_per_cm3": 12.17, "volume_Å3_per_atom": 19.98, "magnetic_order": "none", "formation_energy_with_spin_orbit_eV_per_atom": -0.52, "band_gap_with_spin_orbit_eV": 0.0, "states_at_fermi_level_with_spin_orbit_per_eV_per_atom": 0.3, "dimensions_of_bonding": 3, "is_polar": false, "nearest_neighbours_Å": {"Pt–In": 2.71, "Pt–Ag": 2.87}, "neighbours": {"Pt": "7 In at 2.71 to 2.86 Å, 1 Ag at 2.87 Å and 1 Pt at 3.10 Å", "Ag": "6 Pt at 2.87 Å and 6 In at 3.14 Å", "In1": "6 Pt (3 at 2.75 and 3 at 2.77 Å) and 6 In (3 at 3.29 and 3 at 3.32 Å)", "In2": "5 Pt at 2.71 to 2.86 Å, 5 In at 3.10 to 3.32 Å and 1 Ag at 3.14 Å"}, "lowest_mixture_of_other_formulas": [{"formula": "PtIn", "space_group": "P6_3/mmc", "share_of_atoms": 0.533, "formation_energy_eV_per_atom": -0.626, "structure_is_from": "OQMD"}, {"formula": "PtIn2", "space_group": "Fm-3m", "share_of_atoms": 0.4, "formation_energy_eV_per_atom": -0.608, "structure_is_from": "the Materials Project"}, {"formula": "Ag", "share_of_atoms": 0.067}], "energy_above_that_mixture_meV_per_atom": 26}, "notes_on_the_results": {"notes": ["The relaxed crystal is itself among the listed phases, one from Alexandria.", "No lower state came from starting with parallel spins."]}, "run_times": {"relaxation_and_ground_state": ["The learned potential PET-MAD, first guess at the structure, which DFT may not use (15 atoms): 17 s on 4 vCPUs (AMD EPYC).", "Our DFT code, r²SCAN single point, 2 runs (15 atoms): 21 s (50 k-points, spin-polarised) and 25 s (5×5×5 k-mesh, light settings) on 4 vCPUs (Intel Xeon).", "Our DFT code, r²SCAN single point, 3 runs (15 atoms): from 7 s (5×5×5 k-mesh, spin-polarised, light settings) to 19 s (324 k-points) on 16 vCPUs, summing to 33 s.", "Our DFT code, r²SCAN relaxation, 2 runs (15 atoms): 11 s (162 k-points, 5 steps) and 23 s (324 k-points, 4 steps) on 16 vCPUs.", "Our DFT code, r²SCAN single point with band energies (15 atoms, 162 k-points, bands at 145 k-points): 24 s on 16 vCPUs (Intel Xeon).", "Our DFT code, r²SCAN single point with density of states (15 atoms, 4×4×4 k-mesh, 8×8×8 k-mesh for the density of states): 14 s on 16 vCPUs (Intel Xeon).", "Our DFT code, r²SCAN+SOC single point with density of states (15 atoms, 4×4×4 k-mesh, 8×8×8 k-mesh for the density of states): 37 s on 16 vCPUs (Intel Xeon).", "Together these used 42 vCPU-minutes."]}}